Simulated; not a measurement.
{"formula": "Hg3ZnS4", "space_group": "P-43m", "property": "point defect", "of": {"defect": "Li on Zn's site"}, "method": {"name": "r²SCAN+rVV10 supercell at one k-point, searched from several starting structures in PBEsol, corrected for its size, and set against HSE06's band edges", "program": "VASP 6.6.1, with our DFT code for the band edges and the permittivity, and pydefect 0.10.1 for the correction", "known_error": "Twenty-four acceptors' levels were 0.26 eV from measured ones on average, and mostly too deep; formation energies were 0.5 eV off for Schottky and Frenkel pairs, nearly all in halides, and a like calculation of neutral oxygen vacancies was 0.8 eV off."}, "notes": ["Charges from +3 to −1 were calculated, in a supercell of 48 atoms whose images lie 10.0 Å apart. There, at one mean-value k-point, away from Γ, VASP relaxed 15 defect structures with PBEsol, and then, with r²SCAN+rVV10, the best at each charge that the defect held. A relaxation stops, often at its first step in the second functional, once it is predicted to gain under 4 meV more in the first or 8 meV in the second, and that gain is counted. One that runs out of steps may have up to 50 meV left. The size correction (after Kumagai and Oba) uses a static permittivity of 18.5, from our DFT code's perturbation theory with r²SCAN. That functional gives this crystal a direct gap of only 0.44 eV, so the permittivity is a rough one, from a coarse k-mesh that avoids the points of high symmetry."], "caution": "Some of these results are doubtful; see the notes after them.", "values": {"host_band_gap_eV": 1.04, "stable_charges": [1, -1], "transition_levels": [{"charges": "+1/-1", "above_valence_band_eV": 0.14, "below_conduction_band_eV": 0.91}], "formation_energy_with_fermi_level_at_valence_band_top_eV": {"+3": 1.59, "+2": 1.04, "+1": 0.68, "-1": 0.96}, "formation_energy_with_fermi_level_in_mid_gap_eV": 0.43, "growth_for_these_energies": {"favours_the_defect": "most", "chemical_potentials_from_elements_at_0_K_eV": {"Li": -2.27, "Zn": -1.95}, "in_equilibrium_with": ["the phases into which the crystal would decompose, in its place", "elemental S", "solid ZnS from the Materials Project", "solid Li₂S from the Materials Project"]}}, "structure": {"cell": {"a": 5.757}, "sites": [["Hg", "3c", 0, 0.5, 0.5], ["Zn", "1a", 0, 0, 0], ["S", "4e", 0.2343, 0.2343, 0.2343]], "relaxed_in": "r²SCAN+rVV10", "starting_structure": "a calculated one from the Alexandria database"}, "ground_state": {"method": "r²SCAN+rVV10", "program": "our DFT code", "energy_above_hull_meV_per_atom": 42, "magnetic_order": "none"}, "notes_on_the_results": {"notes": ["Aligned by the mean electrostatic potential, HSE06's valence-band top lies 0.35 eV below r²SCAN+rVV10's, and its conduction-band bottom 0.30 eV above r²SCAN+rVV10's, whose gap is 0.40 eV with the supercell's settings. These values leave out spin–orbit coupling, which narrows the ground state's gap by 0.04 eV. Unless it is said below, a deep level stays put while those edges move, so its depth changes by that edge's shift.", "The level (+1/−1) takes more than one electron at once (negative U), and there the charge 0 lies 0.11 eV higher by a hydrogen-like estimate.", "At a charge of −1, it has 4 S at 2.39 Å, where Zn had 4 S at 2.34 Å. At a charge of +1, it has 4 S at 2.28 to 2.39 Å, where Zn had 4 S at 2.34 Å, and lies 0.5 Å off the site, and 2 S atoms have moved 0.9 Å off their sites, and two S have formed a bond of 2.09 Å.", "These energies put the crystal 42 meV per atom above its competing phases of other formulas, so it is taken as level with them, which narrows the chemical potentials' range or fixes them.", "With the Fermi level less than 0.09 eV below the conduction-band bottom its energy is below zero, so it would form until it had pushed the Fermi level back.", "At a charge of +3 and +2, where it isn't stable, the last carriers may be the band's own, which only so small a cell holds near the defect. The level (+1/−1) lies inside r²SCAN's own valence band, and would leave the gap if it moved with that edge to HSE06's. This Li has no valence electron left to give once the defect's charge is −1, so at +1 the further holes are on the host's atoms. Only the nearest neighbours are listed, so longer bonds may be left out.", "The remaining notes are on the crystal's structure and ground state.", "In r²SCAN+rVV10, a gap as narrow as this crystal's is often half the real one, or less."]}, "run_times": {"this_property": ["Our DFT code, r²SCAN single point, 2 runs (8 atoms): 4 s (54 k-points) and 6 s (256 k-points) on 4 vCPUs (AMD EPYC).", "Our DFT code, r²SCAN single point with band energies, 3 runs (8 atoms): from 5 s (128 k-points, bands at 2 k-points) to 12 s (128 k-points, bands at 48 k-points) on 4 vCPUs (AMD EPYC), summing to 25 s.", "Our DFT code, HSE06 single point with band energies (8 atoms, 5×5×5 k-mesh, bands at 2 k-points): 45 s on 16 vCPUs (AMD EPYC).", "Our DFT code, r²SCAN DFPT permittivity and Born charges with their ground state (8 atoms, 54 k-points): 1.7 min on 4 vCPUs (AMD EPYC).", "Our DFT code, r²SCAN DFPT Γ-point phonons with their ground state (8 atoms, 54 k-points): 9.4 min on 4 vCPUs (AMD EPYC).", "pydefect, finite-size charge corrections, 16 runs: 2 to 3 s each on 4 vCPUs, summing to 35 s.", "Its runs, timed or not, include those on the perfect crystal, and any on an element, but not those behind its hull of competing phases."]}}